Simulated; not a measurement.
{"material": "I4/m Hf₅Te₄(110) on C2/m NbAs₂(20-1)", "family": "joints between two conductors", "design": {"substrate": "NbAs2", "film": "Hf5Te4", "fit": 1}, "method": "One abrupt interface between two stoichiometric slabs in vacuum, at 0 K, with the film strained to the substrate. Indices are on the axes of each space group's standard setting. Each crystal was relaxed beforehand in r²SCAN+rVV10 in VASP. The learned potential PET-MAD ranked its faces and endings, and with D3 chose the arrangement, and but for magnetic metals and some other magnets set the film's thinning and inner displacements and each slab's far face, which DFT holds as they are. r²SCAN+rVV10 in our DFT code (PAW, 480 eV, dipole correction) relaxed up to 6 Å on each side of the interface, and the same atoms of each slab alone, for up to three pairs of endings. The values are those of the pair with the highest work of separation less the cost of its two cuts, which is the potential's less what the bare slabs gain in DFT.", "check_against_measurements": {"summary": "The works were compared with published values for 30 pairs. The 6 pairs of solid elements, whose values rest on estimated surface energies, were 0.27 J/m² off (root mean square), but the 24 of a metal on a carbide, nitride or boride, mostly measured as liquid drops and then raised by 28% (the median by which the solid metals' calculated surface energies exceed their liquids' measured surface tensions), were 1.3 J/m² too high on average, and their differences hardly beat predicting none (1.15 against 1.26 J/m²). The work functions of 41 faces, nearly all of elements, were 0.31 eV off, and 0.11 eV too low on average. Works between other compounds, and the distance, are unchecked. About a fifth of the library was added after this comparison: most of its magnets, ordered alloys and semimetals, every crystal of over 24 atoms, and those with Pr, Nd or a noble gas.", "properties": {"work of separation": {"bar": "missed, with an error in a change of 1.18 J/m², against a bar of 0.45 and 1.44 for predicting no change", "least_change_taken_as_resolved": "1.45 J/m²"}, "contact potential": {"bar": "missed, with an error in a change of 0.41 eV, against a bar of 0.30 and 0.82 for predicting no change", "least_change_taken_as_resolved": "0.45 eV"}}}, "warnings": ["Nothing tests how far the two crystals would react in time, or whether this interface could be grown. Other faces, endings or oxygen contents can give very different values."], "caution": "Some of these results are doubtful; see the notes after them.", "substrate": {"formula": "NbAs2", "space_group": "C2/m", "lattice_lengths_A": [9.362, 3.405, 7.82], "face": "(20-1)", "cells_in_the_ending": 1, "outer_planes_before_relaxing": "As₂, Nb at 0.8 Å, Nb at 1.9 Å, As₂ at 2.6 Å", "on_the_relaxed_bare_face": "each element's outermost atom lies at a depth of 0.0 Å for As and 0.8 Å for Nb", "bare_work_function_eV": 5.08}, "film": {"formula": "Hf5Te4", "space_group": "I4/m", "lattice_lengths_A": [10.664, 10.664, 3.773], "face": "(110)", "cells_in_the_ending": 1, "outer_planes_before_relaxing": "HfTe, Te at 0.8 Å, Hf at 2.1 Å, Hf at 2.5 Å", "on_the_relaxed_bare_face": "each element's outermost atom lies at a depth of 0.0 Å for Te and 0.4 Å for Hf", "note": "The lattice lengths are the unstrained crystal's, and the bare levels the strained film's.", "bare_work_function_eV": 3.49}, "fit": "6 cells of Hf₅Te₄(110) on 7 of NbAs₂(20-1), with [001] along [1-52], in 163.5 Å² and 234 atoms; the film is strained by −0.4% and −3.9% in the plane and +1.8% along its normal", "values": {"work_of_separation_J_per_m2": 1.42, "shortest_distance_across_A": 2.59, "contact_potential_eV": -1.58}, "standard_errors": {}, "definitions": {"work_of_separation_J_per_m2": "The energy to part the interface into two relaxed slabs, with the film still strained.", "shortest_distance_across_A": "The shortest distance between an atom of the substrate and one of the film.", "contact_potential_eV": "The film's work function less the substrate's, on the bare faces that join."}, "search": ["the learned potential PET-MAD, with D3's dispersion, relaxed 32 placings, and has a work of separation of 1.66 J/m² for this one", "NbAs₂ ends, before relaxing and in one cell of its face, in As₂, Nb at 0.8 Å, Nb at 1.9 Å, As₂ at 2.6 Å", "Hf₅Te₄ ends, before relaxing and in one cell of its face, in HfTe, Te at 0.8 Å, Hf at 2.1 Å, Hf at 2.5 Å"], "other_endings": [], "bonding": "shortest distance across 2.59 Å (Hf–As, the film's atom first); contacts within 1.17 times their covalent radii and 0.7 Å of both atoms' shortest: Hf–As 6.7 per nm² at 2.59–3.25 Å, Te–As 1.8 per nm² at 2.93–2.97 Å, Hf–Nb 1.2 per nm² at 3.22–3.39 Å, Te–Nb 0.6 per nm² at 3.35 Å", "structure": {"cell_A": [[-8.511, 6.859, 0.0], [-6.809, -13.717, 0.0], [0.0, 0.0, 40.32]], "symbols": "As As Nb Nb As As As As Nb Nb As As As As Nb Nb As As As As Nb Nb As As As As Nb Nb As As As As Nb Nb As As As As Nb Nb As As As As Nb Nb As As As As Nb Nb As As As As Nb Nb As As As As Nb Nb As As As As Nb Nb As As As As Nb Nb As As As As Nb Nb As As As As Nb Nb As As As As Nb Nb As As As As Nb Nb As As As As Nb Nb As As As As Nb Nb As As As As Nb Nb As As As As Nb Nb As As Te Hf Te Hf Hf Hf Te Hf Te Te Hf Te Hf Hf Hf Te Hf Te Te Hf Te Hf Hf Hf Te Hf Te Te Hf Te Hf Hf Hf Te Hf Te Te Hf Te Hf Hf Hf Te Hf Te Te Hf Te Hf Hf Hf Te Hf Te Te Hf Te Hf Hf Hf Te Hf Te Te Hf Te Hf Hf Hf Te Hf Te Te Hf Te Hf Hf Hf Te Hf Te Te Hf Te Hf Hf Hf Te Hf Te Te Hf Te Hf Hf Hf Te Hf Te Te Hf Te Hf Hf Hf Te Hf Te", "substrate_atoms": 126, "positions_from_the_learned_potential_A": [[-11.91, -0.67, 6.57], [-11.91, -4.48, 6.77], [-10.21, -2.57, 7.37], [-11.91, -6.58, 8.45], [-10.21, -4.62, 9.03], [-11.91, -1.72, 9.28], [-10.21, -0.01, 11.16], [-10.21, -3.94, 11.38], [-11.92, -1.98, 11.98], [-10.21, -6.01, 13.08], [-11.92, -4.05, 13.68], [-10.22, -1.14, 13.89], [-10.25, -6.26, 15.81], [-11.95, -3.37, 16.05], [-10.22, -1.45, 16.59], [-11.94, -5.39, 17.76], [-10.2, -3.5, 18.52], [-11.92, -0.53, 18.51], [-8.51, -0.67, 6.57], [-8.51, -4.48, 6.77], [-6.81, -2.57, 7.37], [-8.51, -6.58, 8.45], [-6.81, -4.62, 9.03], [-8.51, -1.72, 9.28], [-6.81, -0.01, 11.16], [-6.81, -3.94, 11.38], [-8.51, -1.98, 11.98], [-6.81, -6.01, 13.08], [-8.51, -4.05, 13.68], [-6.8, -1.15, 13.88], [-6.84, -6.24, 15.79], [-8.52, -3.38, 16.0], [-6.76, -1.45, 16.57], [-8.53, -5.43, 17.69], [-6.88, -3.47, 18.46], [-8.44, -0.61, 18.38], [-1.7, -0.67, 6.57], [-10.21, 2.37, 6.77], [-8.51, 4.29, 7.37], [-10.21, 0.28, 8.45], [-8.51, 2.24, 9.03], [-1.7, -1.72, 9.28], [-8.51, 6.85, 11.16], [-8.51, 2.92, 11.38], [-1.7, -1.98, 11.98], [-8.51, 0.85, 13.08], [-10.21, 2.81, 13.68], [-8.51, 5.72, 13.89], [-8.5, 0.53, 15.75], [-10.19, 3.46, 16.06], [-8.53, 5.44, 16.58], [-10.18, 1.36, 17.66], [-8.52, 3.29, 18.25], [-1.62, -0.41, 18.61], [-5.1, -0.67, 6.57], [-5.1, -4.48, 6.77], [-3.4, -2.57, 7.37], [-5.11, -6.58, 8.45], [-3.4, -4.62, 9.03], [-5.1, -1.72, 9.28], [-3.4, -0.01, 11.16], [-3.4, -3.94, 11.38], [-5.11, -1.98, 11.98], [-3.4, -6.01, 13.08], [-5.11, -4.05, 13.68], [-3.4, -1.12, 13.91], [-3.4, -6.29, 15.78], [-5.08, -3.4, 16.03], [-3.36, -1.39, 16.64], [-5.12, -5.44, 17.71], [-3.37, -3.55, 18.18], [-5.08, -0.43, 18.44], [-13.62, -7.53, 6.57], [-6.8, 2.37, 6.77], [-11.92, -9.43, 7.37], [-6.81, 0.28, 8.45], [-5.11, 2.24, 9.03], [-6.81, 5.13, 9.28], [-11.92, -6.87, 11.16], [-5.11, 2.92, 11.38], [-6.81, 4.88, 11.98], [-5.11, 0.85, 13.08], [-6.81, 2.81, 13.68], [-11.91, -7.99, 13.91], [-5.09, 0.57, 15.76], [-6.81, 3.48, 16.03], [-11.94, -8.29, 16.64], [-6.8, 1.38, 17.62], [-5.07, 3.25, 18.61], [-13.69, -7.44, 18.5], [-10.21, -7.53, 6.57], [-3.4, 2.37, 6.77], [-8.51, -9.43, 7.37], [-3.4, 0.28, 8.45], [-8.51, -11.47, 9.03], [-10.21, -8.58, 9.28], [-8.51, -6.87, 11.16], [-8.51, -10.8, 11.38], [-10.21, -8.84, 11.98], [-1.7, 0.85, 13.08], [-10.21, -10.91, 13.68], [-8.52, -7.98, 13.89], [-1.69, 0.58, 15.77], [-10.22, -10.22, 16.01], [-8.52, -8.24, 16.59], [-3.4, 1.43, 17.65], [-8.52, -10.33, 18.26], [-10.27, -7.34, 18.42], [-6.81, -7.53, 6.57], [-6.8, -11.34, 6.77], [-5.11, -9.43, 7.37], [-6.81, -13.44, 8.45], [-13.62, -4.62, 9.03], [-6.81, -8.58, 9.28], [-5.11, -6.87, 11.16], [-13.62, -3.94, 11.38], [-6.81, -8.84, 11.98], [-13.62, -6.01, 13.08], [-6.81, -10.91, 13.68], [-5.11, -7.98, 13.9], [-13.6, -6.29, 15.8], [-6.81, -10.2, 15.99], [-5.14, -8.22, 16.6], [-6.81, -12.28, 17.66], [-13.62, -3.46, 18.24], [-6.87, -7.31, 18.54], [-9.73, -3.01, 33.75], [-13.19, -7.07, 33.34], [-13.25, -4.27, 33.02], [-11.6, -2.42, 31.6], [-12.05, -8.55, 31.09], [-11.91, -5.53, 30.73], [-10.23, -3.63, 29.35], [-10.33, -0.88, 28.62], [-13.74, -4.88, 28.56], [-11.19, -1.91, 26.05], [-14.6, -5.91, 25.99], [-11.86, -5.45, 25.29], [-10.16, -3.54, 23.9], [-13.45, -7.38, 23.42], [-13.32, -4.35, 23.06], [-11.59, -2.41, 21.64], [-8.85, -2.17, 20.54], [-12.26, -5.9, 20.91], [-6.32, 3.84, 33.75], [-9.79, -0.21, 33.34], [-9.85, 2.58, 33.02], [-8.2, 4.44, 31.6], [-8.64, -1.69, 31.09], [-8.51, 1.33, 30.73], [-6.83, 3.23, 29.35], [-13.74, -7.74, 28.62], [-10.34, 1.98, 28.56], [-7.78, 4.95, 26.05], [-11.2, 0.95, 25.99], [-8.44, 1.42, 25.34], [-6.79, 3.34, 23.9], [-10.04, -0.53, 23.5], [-9.9, 2.5, 23.13], [-8.23, 4.36, 21.59], [-12.29, -8.78, 20.64], [-9.02, 0.79, 21.03], [-4.05, -7.59, 33.75], [-7.52, -11.64, 33.34], [-7.58, -8.85, 33.02], [-5.93, -7.0, 31.6], [-14.88, -6.26, 31.09], [-6.24, -10.1, 30.73], [-4.56, -8.2, 29.35], [-4.66, -5.45, 28.62], [-8.07, -9.45, 28.56], [-5.51, -6.48, 26.05], [-8.93, -10.48, 25.99], [-6.16, -10.02, 25.33], [-4.47, -8.11, 23.92], [-7.77, -11.97, 23.48], [-7.62, -8.98, 23.1], [-5.98, -7.07, 21.69], [-3.33, -6.48, 20.91], [-6.68, -10.68, 20.96], [-0.65, -0.73, 33.75], [-4.11, -4.78, 33.34], [-4.17, -1.99, 33.02], [-2.53, -0.14, 31.6], [-11.48, 0.6, 31.09], [-2.84, -3.24, 30.73], [-1.15, -1.34, 29.35], [-8.06, -12.31, 28.62], [-4.67, -2.59, 28.56], [-2.11, 0.38, 26.05], [-5.52, -3.62, 25.99], [-2.77, -3.13, 25.33], [-1.06, -1.24, 23.88], [-4.39, -5.07, 23.51], [-4.26, -2.03, 23.12], [-2.59, -0.1, 21.71], [-15.17, -6.67, 20.7], [-3.21, -3.65, 21.06], [-6.89, -5.3, 33.75], [-10.35, -9.36, 33.34], [-10.42, -6.56, 33.02], [-8.77, -4.71, 31.6], [-9.21, -10.83, 31.09], [-9.08, -7.81, 30.73], [-7.39, -5.92, 29.35], [-7.5, -3.16, 28.62], [-10.91, -7.17, 28.56], [-8.35, -4.19, 26.05], [-11.76, -8.2, 25.99], [-9.02, -7.73, 25.3], [-7.34, -5.84, 23.93], [-10.64, -9.67, 23.47], [-10.5, -6.66, 23.05], [-8.77, -4.8, 21.66], [-6.02, -4.33, 20.81], [-9.45, -8.36, 21.05], [-3.48, 1.56, 33.75], [-6.95, -2.5, 33.34], [-7.01, 0.3, 33.02], [-5.36, 2.15, 31.6], [-5.8, -3.97, 31.09], [-5.67, -0.95, 30.73], [-3.99, 0.94, 29.35], [-10.9, -10.02, 28.62], [-7.5, -0.31, 28.56], [-4.95, 2.67, 26.05], [-8.36, -1.34, 25.99], [-5.62, -0.85, 25.34], [-3.94, 1.05, 23.94], [-7.22, -2.84, 23.49], [-7.09, 0.21, 23.09], [-5.4, 2.13, 21.69], [-9.59, -11.15, 20.56], [-6.09, -1.46, 21.03]], "relaxed_positions_A": [[-11.91, -0.67, 6.57], [-11.91, -4.48, 6.77], [-10.21, -2.57, 7.37], [-11.91, -6.58, 8.45], [-10.21, -4.62, 9.03], [-11.91, -1.72, 9.28], [-10.21, -0.01, 11.16], [-10.21, -3.94, 11.38], [-11.92, -1.98, 11.98], [-10.21, -6.01, 13.08], [-11.92, -4.05, 13.68], [-10.22, -1.13, 13.9], [-10.24, -6.26, 15.82], [-11.95, -3.36, 16.05], [-10.21, -1.45, 16.61], [-11.93, -5.39, 17.75], [-10.17, -3.49, 18.54], [-11.92, -0.52, 18.54], [-8.51, -0.67, 6.57], [-8.51, -4.48, 6.77], [-6.81, -2.57, 7.37], [-8.51, -6.58, 8.45], [-6.81, -4.62, 9.03], [-8.51, -1.72, 9.28], [-6.81, -0.01, 11.16], [-6.81, -3.94, 11.38], [-8.51, -1.98, 11.98], [-6.81, -6.01, 13.08], [-8.51, -4.05, 13.68], [-6.8, -1.13, 13.89], [-6.79, -6.25, 15.8], [-8.52, -3.37, 16.0], [-6.77, -1.43, 16.6], [-8.5, -5.39, 17.69], [-6.83, -3.5, 18.5], [-8.45, -0.64, 18.42], [-1.7, -0.67, 6.57], [-10.21, 2.37, 6.77], [-8.51, 4.29, 7.37], [-10.21, 0.28, 8.45], [-8.51, 2.24, 9.03], [-1.7, -1.72, 9.28], [-8.51, 6.85, 11.16], [-8.51, 2.92, 11.38], [-1.7, -1.98, 11.98], [-8.51, 0.85, 13.08], [-10.21, 2.81, 13.68], [-8.51, 5.74, 13.9], [-8.51, 0.52, 15.75], [-10.16, 3.47, 16.07], [-8.51, 5.46, 16.6], [-10.16, 1.35, 17.66], [-8.51, 3.29, 18.32], [-1.6, -0.42, 18.63], [-5.1, -0.67, 6.57], [-5.1, -4.48, 6.77], [-3.4, -2.57, 7.37], [-5.11, -6.58, 8.45], [-3.4, -4.62, 9.03], [-5.1, -1.72, 9.28], [-3.4, -0.01, 11.16], [-3.4, -3.94, 11.38], [-5.11, -1.98, 11.98], [-3.4, -6.01, 13.08], [-5.11, -4.05, 13.68], [-3.4, -1.12, 13.91], [-3.39, -6.31, 15.79], [-5.08, -3.37, 16.05], [-3.35, -1.35, 16.67], [-5.12, -5.43, 17.73], [-3.33, -3.55, 18.16], [-5.09, -0.41, 18.49], [-13.62, -7.53, 6.57], [-6.8, 2.37, 6.77], [-11.92, -9.43, 7.37], [-6.81, 0.28, 8.45], [-5.11, 2.24, 9.03], [-6.81, 5.13, 9.28], [-11.92, -6.87, 11.16], [-5.11, 2.92, 11.38], [-6.81, 4.88, 11.98], [-5.11, 0.85, 13.08], [-6.81, 2.81, 13.68], [-11.92, -7.98, 13.91], [-5.09, 0.58, 15.8], [-6.82, 3.49, 16.04], [-11.92, -8.28, 16.67], [-6.83, 1.41, 17.67], [-5.08, 3.28, 18.64], [-13.69, -7.43, 18.53], [-10.21, -7.53, 6.57], [-3.4, 2.37, 6.77], [-8.51, -9.43, 7.37], [-3.4, 0.28, 8.45], [-8.51, -11.47, 9.03], [-10.21, -8.58, 9.28], [-8.51, -6.87, 11.16], [-8.51, -10.8, 11.38], [-10.21, -8.84, 11.98], [-1.7, 0.85, 13.08], [-10.21, -10.91, 13.68], [-8.51, -7.98, 13.89], [-1.68, 0.58, 15.78], [-10.2, -10.19, 16.02], [-8.5, -8.22, 16.59], [-3.38, 1.47, 17.65], [-8.51, -10.34, 18.31], [-10.2, -7.31, 18.4], [-6.81, -7.53, 6.57], [-6.8, -11.34, 6.77], [-5.11, -9.43, 7.37], [-6.81, -13.44, 8.45], [-13.62, -4.62, 9.03], [-6.81, -8.58, 9.28], [-5.11, -6.87, 11.16], [-13.62, -3.94, 11.38], [-6.81, -8.84, 11.98], [-13.62, -6.01, 13.08], [-6.81, -10.91, 13.68], [-5.11, -7.97, 13.91], [-13.59, -6.29, 15.79], [-6.78, -10.18, 16.02], [-5.12, -8.22, 16.63], [-6.78, -12.28, 17.67], [-13.6, -3.48, 18.3], [-6.87, -7.34, 18.55], [-9.76, -3.0, 33.87], [-13.23, -7.06, 33.46], [-13.29, -4.26, 33.14], [-11.64, -2.41, 31.72], [-12.08, -8.53, 31.21], [-11.95, -5.51, 30.85], [-10.27, -3.62, 29.47], [-10.37, -0.87, 28.74], [-13.78, -4.87, 28.68], [-11.22, -1.89, 26.17], [-14.64, -5.9, 26.11], [-11.89, -5.43, 25.37], [-10.2, -3.51, 24.0], [-13.5, -7.39, 23.53], [-13.36, -4.34, 23.17], [-11.64, -2.4, 21.74], [-8.88, -2.19, 20.65], [-12.32, -5.95, 21.03], [-6.36, 3.86, 33.87], [-9.82, -0.2, 33.46], [-9.89, 2.6, 33.14], [-8.24, 4.45, 31.72], [-8.68, -1.67, 31.21], [-8.55, 1.35, 30.85], [-6.86, 3.24, 29.47], [-13.77, -7.72, 28.74], [-10.38, 1.99, 28.68], [-7.82, 4.96, 26.17], [-11.23, 0.96, 26.11], [-8.48, 1.43, 25.43], [-6.83, 3.34, 24.0], [-10.11, -0.52, 23.6], [-9.95, 2.51, 23.22], [-8.29, 4.36, 21.72], [-12.44, -8.85, 20.75], [-9.09, 0.76, 21.1], [-4.09, -7.57, 33.87], [-7.55, -11.63, 33.46], [-7.62, -8.83, 33.14], [-5.97, -6.98, 31.72], [-14.92, -6.25, 31.21], [-6.28, -10.09, 30.85], [-4.59, -8.19, 29.47], [-4.69, -5.44, 28.74], [-8.11, -9.44, 28.68], [-5.55, -6.47, 26.17], [-8.96, -10.47, 26.11], [-6.21, -10.0, 25.42], [-4.53, -8.12, 24.03], [-7.8, -11.98, 23.61], [-7.7, -8.99, 23.18], [-6.04, -7.07, 21.81], [-3.44, -6.48, 20.97], [-6.78, -10.74, 21.05], [-0.68, -0.72, 33.87], [-4.15, -4.77, 33.46], [-4.21, -1.98, 33.14], [-2.56, -0.12, 31.72], [-11.51, 0.61, 31.21], [-2.87, -3.23, 30.85], [-1.19, -1.33, 29.47], [-8.1, -12.3, 28.74], [-4.7, -2.58, 28.68], [-2.15, 0.39, 26.17], [-5.56, -3.61, 26.11], [-2.81, -3.12, 25.42], [-1.12, -1.22, 23.98], [-4.45, -5.07, 23.6], [-4.28, -2.04, 23.18], [-2.63, -0.07, 21.8], [-15.2, -6.71, 20.8], [-3.26, -3.67, 21.1], [-6.93, -5.29, 33.87], [-10.39, -9.34, 33.46], [-10.45, -6.55, 33.14], [-8.8, -4.7, 31.72], [-9.24, -10.82, 31.21], [-9.11, -7.8, 30.85], [-7.43, -5.9, 29.47], [-7.53, -3.15, 28.74], [-10.94, -7.15, 28.68], [-8.39, -4.18, 26.17], [-11.8, -8.18, 26.11], [-9.06, -7.73, 25.41], [-7.39, -5.84, 24.04], [-10.71, -9.66, 23.58], [-10.52, -6.68, 23.16], [-8.82, -4.79, 21.78], [-6.09, -4.33, 20.94], [-9.57, -8.36, 21.07], [-3.52, 1.57, 33.87], [-6.98, -2.49, 33.46], [-7.05, 0.31, 33.14], [-5.4, 2.16, 31.72], [-5.84, -3.96, 31.21], [-5.71, -0.94, 30.85], [-4.03, 0.96, 29.47], [-10.94, -10.01, 28.74], [-7.54, -0.3, 28.68], [-4.98, 2.68, 26.17], [-8.39, -1.33, 26.11], [-5.66, -0.85, 25.4], [-3.96, 1.08, 24.06], [-7.24, -2.85, 23.57], [-7.14, 0.2, 23.17], [-5.45, 2.12, 21.79], [-9.68, -11.14, 20.63], [-6.12, -1.43, 21.08]], "largest_force_eV_per_A": 0.062}, "notes_on_the_results": {"warnings": ["NbAs₂ has few states at its Fermi level, which its faces, strain or doping can therefore move, and it's calculated without spin–orbit coupling."]}, "run_times": ["structure search with the learned potential PET-MAD and D3 (234 atoms): 203 s on 16 vCPUs (Intel Xeon).", "r²SCAN+rVV10 relaxation of a slab in our DFT code, 3 runs (108 to 234 atoms): 292 to 1,837 s each on 16 vCPUs (Intel Xeon).", "r²SCAN+rVV10 single point of a slab in our DFT code (234 atoms): 978 s on 60 vCPUs (Intel Xeon).", "r²SCAN+rVV10 single point of a slab in our DFT code, 2 runs (108 to 126 atoms): 351 to 962 s each on 16 vCPUs (Intel Xeon)."]}